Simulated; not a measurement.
{"formula": "Cs2Rb2CdAs2", "space_group": "R-3m", "property": "Bader charges", "method": {"name": "r²SCAN+rVV10, with Bader's analysis of the density", "program": "our DFT code", "known_error": "In our tests on over 100 crystals, our DFT code's and VASP's mean charges of an element differed by 0.01 e in the median, and by about 0.3 e at most, in perchlorates, where our DFT code's match a calculation with all the electrons."}, "notes": ["A Bader charge is not an oxidation state: in a salt it's usually smaller, and in an alloy it also counts how the atoms share the space.", "Our own script averages the atoms' charges, and gives any maximum of the density on a bond between two like atoms of a non-metal or metalloid to those atoms."], "caution": "The crystal's structure or ground state is in some doubt; see the notes after the results.", "structure": {"cell": {"a": 6.061, "c": 29.439}, "sites": [["Cs", "6c", 0, 0, 0.2067], ["Rb", "6c", 0, 0, 0.3841], ["Cd", "3a", 0, 0, 0], ["As", "6c", 0, 0, 0.0841]], "relaxed_in": "r²SCAN+rVV10", "starting_structure": "a calculated one from the Open Quantum Materials Database"}, "values": {"mean_charges_e": {"Cs": 0.69, "Rb": 0.73, "Cd": -0.06, "As": -1.39}, "mean_basin_volumes_Å3": {"Cs": 43.9, "Rb": 34.6, "Cd": 39.9, "As": 51.7}}, "ground_state": {"method": "r²SCAN+rVV10", "program": "our DFT code", "energy_above_hull_meV_per_atom": 0, "magnetic_order": "none"}, "notes_on_the_results": {"notes": ["The basins leave out 4% of the cell, where the density is under 0.001 electrons per bohr³.", "The remaining notes are on the crystal's structure and ground state.", "At its size, the gap in r²SCAN+rVV10 is typically 20 to 40% too narrow, by our tests, and can be under half the real one."]}, "run_times": {"this_property": ["Our DFT code, r²SCAN+rVV10 single point with Bader charges (7 atoms, 108 k-points): 14 s on 4 vCPUs (AMD EPYC)."]}}